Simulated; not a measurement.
{"formula": "FePd2Pt3", "space_group": "Cmmm", "property": "orbital make-up of the electronic states", "method": {"name": "r²SCAN, with Löwdin's projections of the states", "program": "our DFT code", "known_error": "In our tests on 61 crystals, our DFT code and VASP agreed within 0.05 eV on a centre and 1 point on a share nine times in ten, but another choice of orbitals often changes a share by 10 to 60% of itself, and typically moves a centre by 0.1 eV, or by 0.3 for an early metal's d and 0.7 for a metal's p."}, "notes": ["Our DFT code projects the states on free atoms' orbitals, made orthogonal by Löwdin's method, and our own script averages over energy, so counts and shares are approximate.", "A shell's centre is the mean energy of the middle 80% of its filled states, over all its element's atoms, and its marks are the means around their 10% and 90% points. Its count includes its share of the bonds, so a formally empty shell has one too.", "Energies are from the Fermi level, and states are counted down to −12 eV. A shell may have gaps between its marks, so its centre is a mean and needn't be a level. Weight in a distant band can pull a mark far out, and the centre too.", "Densities of states are of both spins, and are converged to about 5%, except beside narrow peaks and in dips. Those at the Fermi level are averaged over about 0.1 eV, so beside a steep edge they take in its tail.", "The rest of the states lies in shells that aren't named, such as most elements' outer s, or in no orbital, as between the atoms. Most metals' empty p shells aren't projected on, so their neighbours' counts and shares take in part of that weight.", "These states are calculated without spin–orbit coupling, which would split Pt 5d.", "The remaining notes are on the crystal's structure and ground state.", "r²SCAN can give a metal moments that are too large, or that the real one lacks, and can choose the wrong order."], "values": {"filled_shells": {"Fe 3d": {"electrons_per_atom": 6.4, "centre_eV": -4.05, "lower_mark_eV": -6.0, "upper_mark_eV": -1.3}, "Pd 4d": {"electrons_per_atom": 9.3, "centre_eV": -2.83, "lower_mark_eV": -5.4, "upper_mark_eV": -0.7}, "Pt 5d": {"electrons_per_atom": 9.0, "centre_eV": -3.33, "lower_mark_eV": -5.7, "upper_mark_eV": -0.9}}, "states_at_the_fermi_level_per_eV_per_atom": 0.65, "mean_states_per_eV_per_atom_in_ranges_from_the_fermi_level": {"−1.5 to 0 eV": 1.26, "−0.3 to 0 eV": 0.79, "0 to 0.3 eV": 0.62, "0 to 1.5 eV": 0.74}, "shares_at_the_fermi_level_percent": {"Pt 5d": 44, "Pd 4d": 33, "Fe 3d": 9, "the rest": 14}, "states_at_the_fermi_level_per_eV_per_atom_of_its_element": {"Fe 3d": 0.35, "Pd 4d": 0.64, "Pt 5d": 0.57}}, "structure": {"cell": {"a": 3.904, "b": 11.79, "c": 7.694}, "sites": [["Fe", "4i", 0, 0.3395, 0], ["Pd", "2a", 0, 0, 0], ["Pd", "2d", 0, 0, 0.5], ["Pd", "4j", 0, 0.3312, 0.5], ["Pt", "4l", 0, 0.5, 0.2456], ["Pt", "8n", 0, 0.1698, 0.233]], "relaxed_in": "r²SCAN", "starting_structure": "a calculated one from the Alexandria database"}, "ground_state": {"method": "r²SCAN", "program": "our DFT code", "energy_above_hull_meV_per_atom": 0, "magnetic_order": "ferromagnetic"}, "notes_on_the_results": {"notes": ["Within 1.5 eV of the Fermi level the density of states, per eV and atom and averaged over about 0.1 eV, is highest (1.61) at the lower end of that range. Within 1.5 eV of the Fermi level it is lowest (0.49) at the upper end of that range."]}, "run_times": {"this_property": ["Our DFT code, r²SCAN single point with density of states (12 atoms, 500 k-points, 2,916-point k-mesh for the density of states, spin-polarised): 1.9 min on 16 vCPUs (AMD EPYC)."]}}